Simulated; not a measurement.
{"material": "amorphous SiO₂/largely crystalline HfO₂ with an oxide layer of 75% Gd and 25% Dy", "family": "dipole layers between amorphous silica and largely crystalline hafnia", "design": {"dopant": "Dy", "codopant": "Gd", "share": 75}, "added_cations_1e14_per_cm2": {"Dy": 1.81, "Gd": 5.44}, "method": "Learned potentials made this structure. NEP89 quenched the two films, and PET-MAD relaxed them, and then, with every mass set to 25 u, melted the middle of the stack at 5000 K, held it at 3200 K for 4.5 ps, cooled it to 1400 K in 9 ps and then to 100 K, and relaxed it. r²SCAN in VASP at 420 eV (PAW, Γ point, dipole correction) then relaxed it for up to 12 steps, towards 0.12 eV/Å. Atoms tagged 0 stayed where the potentials put them, and those tagged 2 moved as one body. A threshold shift is the vacuum step of a blank, which is the same stack with a layer of HfO₂, less this stack's. The learned potential is poor for open 4f shells, so it melted Y in place of Dy, and only the DFT relaxation tells the two apart. There Dy is trivalent, with its 4f electrons held in the core, so their levels are left out of the gap. The learned potential is poor for open 4f shells, so it melted Y in place of Gd, and only the DFT relaxation tells the two apart. There Gd is trivalent, with its 4f electrons held in the core, so their levels are left out of the gap. Our DFT code has no PAW file of Eu, Gd or Yb with 4f in the core, so VASP calculated these cells. The undoped ones are our DFT code's.", "check_against_measurements": {"summary": "This method missed its check against measured shifts twice. At first, against the stack with no layer, only three of La, Al, Y, Mg and Sc had the right sign, where four were asked. The blank was brought in after that, and Ti, Ta, Sr and three lanthanides were tried, the last with Y standing in for them in the melt. Differences between layers were then 0.32 V off (root mean square), where 0.25 was allowed and predicting no change gives 0.44. Against the blank, ten of the 11 shifts were too negative, and two of the three measured as positive weren't reproduced. The most negative shift was about twice the largest reported for it, and for the four new elements with negative measured shifts, differences were no better than predicting none. So the check supports a large change's direction, and not its size. Most measured doses are unknown, and two values are inferred from abstracts. The other elements, and the gap, thickness and energy, are unchecked.", "properties": {"threshold shift": {"bar": "missed, with differences between layers 0.32 V off, where 0.25 was allowed and predicting no change gives 0.44, and two of three measured positive shifts not reproduced", "least_change_taken_as_resolved": "0.75 V"}}}, "limits": "There is no silicon channel, gate metal or fixed charge, and the layer was put at the interface by hand. The potentials have no explicit long-range electrostatics. PET-MAD's energies favour large dipoles more than r²SCAN's do, so it probably exaggerates differences between layers. The slab's free faces can set its gap. The melt's height is fixed by an assumed volume for each oxide, which the added thickness mostly repeats.", "caution": "Some of these results are doubtful; see the notes after them.", "zero_of_the_shifts": "The blank only adds HfO₂ to HfO₂, which should shift nothing, yet its vacuum step lies 0.26 ± 0.05 V from that of the stack with no layer, for an unknown cause. So the zero of these shifts is unsure by about that much, and those from the blank were mostly more negative than the measured ones.", "cells": 128, "threshold_shift_V": {"mean": -0.475, "standard_error": 0.069}, "added_thickness_angstrom": {"mean": 2.654, "standard_error": 0.023}, "slab_gap_r2SCAN_plus_HSE06_opening_eV": {"mean": 4.903, "standard_error": 0.058}, "energy_per_cation_from_crystalline_oxide_eV": {"mean": -0.159, "standard_error": 0.031}, "single_cells_shifts_V": [0.03, -1.34, -1.4, -1.48, -1.78, 0.54, 0.03, -0.73, -1.19, -1.11, -0.45, -1.3, -0.29, -3.35, -0.19, 0.09, -1.29, -1.55, -0.32, 0.04, 0.09, 0.14, -0.83, -1.14, 0.24, 0.67, -1.07, -0.52, -0.09, 0.07, -0.69, 0.53, -0.08, 0.57, 1.18, -0.63, -2.1, -0.23, -0.78, -1.24, -0.23, 0.07, -1.34, -0.99, -1.67, 0.8, 0.12, -0.24, -0.15, 0.38, -0.44, -1.36, -0.51, -0.61, -0.32, 0.5, -1.58, -1.0, -0.23, -0.93, -0.97, -0.68, 0.33, 0.03, -0.89, -0.49, 0.87, 0.36, -0.49, -0.78, -0.49, -0.11, 0.33, -0.39, -0.53, -1.05, -1.23, -0.85, -1.08, -1.11, 1.24, -1.98, -1.21, -0.46, -0.72, -0.48, -1.96, -1.33, -1.21, -0.57, -0.33, -1.01, -0.04, -1.24, -0.4, -1.07, 0.42, 0.73, -1.02, -1.52, 0.72, -0.35, -2.08, 0.7, -0.3, -0.9, 0.13, -0.24, 0.3, 0.16, -0.01, -1.38, -1.13, -1.04, 0.13, -0.12, 0.9, -0.7, -0.6, -0.68, 0.64, 1.14, 0.17, 0.49, -0.1, -0.85, 0.06, 0.27], "report": "Means over 128 cells, each ± its standard error. Learned potentials melted, quenched and relaxed them, and r²SCAN relaxed their middles further.\nThreshold shift from the blank: −0.47 ± 0.07 V. Single cells scatter by 0.79 V, with quartiles of −1.06, −0.47 and +0.08 V.\nThat is a dipole of −0.17 ± 0.03 D for each added cation, counted positive where the hafnia's side is positive.\nFrom the stack with no layer, the shift would be −0.21 ± 0.08 V. The check against measurements didn't settle which zero is better.\nFormal ionic charges on the same atoms, with no electronic screening, would give −0.50 ± 0.31 V from the blank.\nMeasured with Dy alone, in other stacks: about −0.25 V from a 1 nm cap, of which an unknown share reached the interface (Van Elshocht et al., Journal of Vacuum Science and Technology B 27, 209, 2009).\nMeasured with Gd alone, in other stacks: about −0.35 V from a cap of unknown dose, though +0.11 V without the gate's silicon overlayer (Caraveo-Frescas et al., Applied Physics Letters, 2012).\nDy: effective coordination number 5.1, with Dy–O bonds of 2.25 Å. Of its oxygens, 44% also bind Si and 54% Hf. Its depths have a standard deviation of 1.9 Å.\nGd: effective coordination number 5.3, with Gd–O bonds of 2.29 Å. Of its oxygens, 48% also bind Si and 55% Hf. Its depths have a standard deviation of 1.9 Å.\nAgainst the stack with no layer, Si–O–Si bridges change by −2.8 ± 0.2 a cell, and oxygens on just one Si by +5.5 ± 0.4. Against the blank, whose HfO₂ itself opens about two bridges, they change by −0.7 ± 0.2 and +1.4 ± 0.4.\nThickness added to the stack with no layer: +2.65 ± 0.02 Å. The melt was held 2.76 Å taller, by an assumed 38.0 Å³ for each added cation with its oxygen, so this thickness mostly repeats an input.\nGap of the whole slab: 4.90 ± 0.06 eV, against 5.09 in the blank. It is r²SCAN's mean of 3.90 eV, plus the 1.00 eV that HSE06 adds in 4 of the cells.\nIn r²SCAN the highest filled state lies 93% on O, with 34% in the two unmelted outer layers. In r²SCAN the lowest empty state lies 57% on Hf, 22% on O, 13% on Gd, 5% on Si, with 56% in the two unmelted outer layers. A state's shares are of its weight inside VASP's PAW spheres, and another division would give other shares.\nEnergy to take in a cation from Dy₂O₃ (space group 206, relaxed in r²SCAN in VASP) and Gd₂O₃ (space group 206, relaxed in r²SCAN in VASP): −0.16 ± 0.03 eV. It includes what the fast quench leaves in the glass.\nThe learned potential is poor for open 4f shells, so it melted Y in place of Dy, and only the DFT relaxation tells the two apart. There Dy is trivalent, with its 4f electrons held in the core, so their levels are left out of the gap.\nThe learned potential is poor for open 4f shells, so it melted Y in place of Gd, and only the DFT relaxation tells the two apart. The undoped ones are our DFT code's.\nr²SCAN's root mean square force on the melted atoms was 0.29 eV/Å before it relaxed them. The largest force left in a cell has a median of 0.16 eV/Å, and is at most 1.36.", "notes_on_the_results": {"known_limit": "Where our DFT code holds a lanthanide's 4f shell in the core, it uses pslibrary's PAW files with an added f projector. That projector was set by agreement with VASP, so a repeat in VASP isn't wholly independent. "}, "run_times": ["melt and quench of 2 cells with the learned potential PET-MAD, 64 runs (164 atoms): 1,963 to 4,196 s each on 4 vCPUs (AMD EPYC, Intel Xeon).", "r²SCAN relaxation in VASP, 128 runs (164 atoms): 984 to 3,728 s each on 16 vCPUs (AMD EPYC, Intel Xeon).", "HSE06 single point in VASP, 4 runs (164 atoms): 1,331 to 1,927 s each on 16 vCPUs (AMD EPYC, Intel Xeon)."]}